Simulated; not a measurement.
{"formula": "Co3NbO8", "space_group": "Cc", "property": "magnetic ordering temperature, exchange couplings and magnons", "method": {"name": "r²SCAN+U (U = 2.3 eV on Co) fit to collinear orders' energies, with a classical Monte Carlo", "program": "The DFT code and UppASD 6.0.2", "known_error": "On oxides and fluorides with a U it was mostly too low, and came within a quarter of the measured ordering temperature for 7 of 9 in our first test but only 1 of 11 in a second, where it gave 0.1 to 2 times the measured one, and it was far too high for a ferromagnetic iodide."}, "notes": ["These values belong to the calculated collinear order, which may well not be the real one, and another order would have others.", "The couplings are from the energies of collinear orders, with the relaxed crystal held. 22 runs were made, in cells of up to 48 atoms. The k-meshes have 24 to 45 points.", "The Curie–Weiss temperature is much rougher than an ordering temperature, and can have the wrong sign where couplings compete.", "A coupling's neighbours are the number of such pairs that an atom of its first site has, on average.", "With the same couplings, quantum spins S would have mean-field and Curie–Weiss temperatures (S + 1)/S times as large as these classical ones.", "With a U the couplings and magnons may still be too strong. Classical spins order too low, which can hide that in the temperature.", "An element's sites are numbered as they come in the structure.", "The remaining notes are on the crystal's structure and ground state.", "In our tests on oxides, the gap in r²SCAN with a U missed measured ones by 0.5 eV on average, and was about as often too wide as too narrow.", "r²SCAN+U can choose the wrong magnetic order, or give one to a crystal that really has none."], "caution": "Some of these results are doubtful; see the notes after them.", "structure": {"cell": {"a": 5.659, "b": 9.698, "c": 9.093, "beta": 90.23}, "sites": [["Co", "4a", 0, 0.087, 0], ["Co", "4a", 0.0051, 0.4129, 0.5001], ["Co", "4a", 0.2516, 0.1656, 0.5022], ["Nb", "4a", 0.2451, 0.337, 0.7834], ["O", "4a", 0.0057, 0.0781, 0.3878], ["O", "4a", 0.0333, 0.2542, 0.6194], ["O", "4a", 0.2491, 0.1661, 0.8884], ["O", "4a", 0.2515, 0.3274, 0.3965], ["O", "4a", 0.2537, 0.0001, 0.5994], ["O", "4a", 0.2595, 0.481, 0.6147], ["O", "4a", 0.4788, 0.2575, 0.6152], ["O", "4a", 0.496, 0.0799, 0.3845]], "relaxed_in": "r²SCAN+U (U = 2.3 eV on Co)", "starting_structure": "a calculated one from the Materials Project"}, "values": {"neel_temperature_K": null, "mean_field_temperature_K": null, "curie_weiss_temperature_K": -12, "model_keeps_the_order": null, "magnon_bandwidth_meV": null, "mean_spins_with_what_they_induce_μB": {"Co1": 1.0, "Co3": 1.0}, "chief_couplings": [{"pair": "Co1–Co3", "distance_Å": 2.78, "neighbours": 1, "spins": "opposed", "J_meV": -5.02}, {"pair": "Co1–Co3", "distance_Å": 2.83, "neighbours": 1, "spins": "opposed", "J_meV": -2.01}, {"pair": "Co1–Co3", "distance_Å": 4.81, "neighbours": 1, "spins": "parallel", "J_meV": -0.48}, {"pair": "Co1–Co3", "distance_Å": 4.88, "neighbours": 1, "spins": "opposed", "J_meV": 0.76}, {"pair": "Co3–Co3", "distance_Å": 5.57, "neighbours": 2, "spins": "opposed", "J_meV": -0.26}, {"pair": "Co3–Co3", "distance_Å": 5.61, "neighbours": 2, "spins": "parallel", "J_meV": 2.88}, {"pair": "Co3–Co3", "distance_Å": 5.61, "neighbours": 2, "spins": "parallel", "J_meV": 0.99}]}, "ground_state": {"method": "r²SCAN+U", "program": "dft", "energy_above_hull_meV_per_atom": 164, "magnetic_order": "antiferromagnetic"}, "notes_on_the_results": {"notes": ["They are fitted to E = −Σ J e·e over pairs of unit vectors, so a positive J favours parallel spins. There are 16 couplings, out to 5.7 Å, which take in those of longer bonds. Of the couplings, 9 are too small to tell from none, and taken as none. The fit misses the energies by 0.18 meV per spin, where those energies span 8.3 meV per spin. So large a misfit could hide weak couplings that matter, so the results are rough.", "All of one atom's couplings add up to: Co1 +5.79, Co3 +14.1 meV. In such a sum each counts as positive where it favours this order. In the model, parallel spins lie 6.5 meV per spin above this order, with the structure held.", "Cooled in UppASD, the model ends in another collinear order, 0.21 meV per spin below this order. That gain is 4.1% of the cooled state's energy. In that state the Co1–Co3 pairs at 4.81 Å that are parallel in this order have a mean cosine of −1.00, and the Co3–Co3 pairs at 5.57 Å that are opposed in this order have a mean cosine of +1.00. The gain is under twice what the fit misses its own energies by, so it doesn't show which state is really lower.", "In a classical Monte Carlo (UppASD) the cooled state orders at 18 K, against 44 K in mean field. Since that state isn't the collinear order that was calculated, neither of its temperatures is given as a value."]}, "run_times": {"this_property": ["r²SCAN+U single point, 22 runs (spin-polarised): from 22 s (24 atoms, 45 k-points) to 4.0 min (48 atoms, 24 k-points) on 16 vCPUs (AMD EPYC), summing to 31 min.", "UppASD, classical Heisenberg Monte Carlo temperature scan with the model's ground state (4 spins and 14 couplings per cell, supercells of some thousands of spins): 64 s on 16 vCPUs (AMD EPYC).", "Together these used 8.6 vCPU-hours."]}}